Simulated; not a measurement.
{"formula": "WMo3Se8", "space_group": "P-6m2", "property": "refractive index and optical absorption", "method": {"name": "r²SCAN+rVV10 by independent particles, moved to HSE06's gap, without excitons, local fields, phonons or spin–orbit coupling", "program": "dft", "known_error": "In our tests on 54 crystals with direct gaps over 1.2 eV, it missed the refractive index measured below the gap by 3% on average, while Abbe numbers were about a quarter too high, and absorption near the edge was often only half the measured."}, "notes": ["Local fields would lower the index and the absorption most for light polarised perpendicular to its layers. In our tests on four layered semiconductors, that index less the one within the layers was 0.2 to 0.6 too high, so a large birefringence may be half the real one, and a small one many times too small or of the wrong sign. If p, d or f levels of W form a band edge, spin–orbit coupling mixes them, which can brighten a weak or forbidden transition, though not one that parity forbids, and can shrink the spread between polarisations.", "The onsets share the error of HSE06's gap. In our tests on 150 semiconductors to which it gave 1 to 4 eV, HSE06 missed the measured gap by 0.3 eV on average, and was up to about 1 eV too narrow in ionic ones."], "caution": "Some of these results are doubtful; see the notes after them.", "values": {"refractive_index_at_long_wavelengths": 3.57, "electronic_permittivity": 12.7, "refractive_index_at_589_nm": 4.32, "refractive_index_at_589_nm_by_polarisation": {"across c": 4.73, "along c": 3.39}, "birefringence_at_long_wavelengths": 0.732, "birefringence_at_589_nm": 1.346, "abbe_number": null, "onset_of_direct_absorption_at_1_per_μm_eV": 1.83, "onset_above_band_gap_eV": 0.45, "onset_of_direct_absorption_at_10_per_μm_eV": 1.98, "direct_absorption_at_589_nm_per_μm": 13, "efficiency_of_an_ideal_solar_cell_0.5_μm_thick_by_direct_absorption_percent": 19.7}, "structure": {"cell": {"a": 3.304, "c": 26.212}, "sites": [["W", "1a", 0, 0, 0], ["Mo", "1b", 0, 0, 0.5], ["Mo", "2h", "1/3", "2/3", 0.2502], ["Se", "2g", 0, 0, 0.187], ["Se", "2g", 0, 0, 0.3135], ["Se", "2h", "1/3", "2/3", 0.0635], ["Se", "2h", "1/3", "2/3", 0.4368]], "relaxed_in": "r²SCAN+rVV10", "starting_structure": "a calculated one from the Alexandria database"}, "ground_state": {"method": "r²SCAN+rVV10", "program": "dft", "energy_above_hull_meV_per_atom": 0, "magnetic_order": "none"}, "notes_on_the_results": {"notes": ["Every transition is moved up by 0.32 eV, which makes the least direct gap 1.69 eV, as in HSE06. The band gap in HSE06 is 1.38 eV, and without phonons nothing is absorbed between the two.", "The transition across r²SCAN+rVV10's least direct gap, at K, is weak: its Kane energy 2|p|²/m is 0.26 eV, as a mean over polarisations (0.39 across c and 0.00 along c). That is summed over the 3 transitions within about 0.03 eV of the lowest. The first transition at that point whose mean Kane energy is 1 eV or more lies 0.19 eV higher.", "Some polarisation reaches 1 per μm at 1.82 eV, and at 2.51 eV all of them do, a spread of 0.69 eV. By axis, it is first reached at 1.82 eV across c and 2.51 eV along c.", "Up to 9 eV, the mean ε₂, smoothed, has peaks of 18 at 3.3 eV and 15 at 5.0 eV.", "Light of 589 nm lies above the direct gap, so the index there is the real part of a complex one, which we haven't tested and which can change fast with the wavelength. The mean index rises by 0.3010 from 656 to 486 nm, for an Abbe number of 11.0, which doesn't count, since the crystal absorbs at or near those wavelengths.", "Sunlight (AM1.5G) offers 33.8 mA/cm² above the band gap of 1.38 eV, of which a film 500 nm thick on a mirror, with no reflection at its front, absorbs 20.1 by direct transitions. With only the radiative loss of a perfect absorber with that gap, a film's efficiency would be 19.7%. With so indirect a gap a real film also absorbs with a phonon's help, as silicon does, and could be far more efficient.", "Spin–orbit coupling, which is left out, narrows the least direct gap by 0.32 eV, and may move the onsets by as much. A solar cell's efficiency could be far from this one.", "The remaining notes are on the crystal's structure and ground state.", "The crystal's relaxation began in space group P3m1 with 12 atoms in the primitive cell, and ended within 0.03 Å of the higher symmetry of space group P-6m2.", "At its size, the gap in r²SCAN+rVV10 is typically 20 to 40% too narrow, by our tests, and can be under half the real one."]}, "run_times": {"this_property": ["HSE06 single point with band energies (12 atoms, 64 k-points, bands at 4 k-points): 46 s on 16 vCPUs (AMD EPYC).", "HSE06 single point (12 atoms, 64 k-points): 30 s on 16 vCPUs (AMD EPYC).", "r²SCAN+rVV10 single point with independent-particle optics, 2 runs (12 atoms, 242 k-points): 64 s (1 k-point for the optics, 38 empty bands) and 14 min (68 empty bands) on 4 vCPUs (AMD EPYC).", "Together these used 82 vCPU-minutes."]}}